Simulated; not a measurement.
{"formula": "Ba2SnS4", "space_group": "P2_1/c", "property": "infrared spectrum", "method": {"name": "r²SCAN+rVV10, from the harmonic vibrations at Γ and the Born charges, with the response to a field in r²SCAN", "program": "dft", "known_error": "In our tests of r²SCAN on 200 measured infrared and Raman lines of 41 crystals, half of the frequencies were within 1.6% and nine in ten within 7%, soft ones worst, but no intensity was compared with a measurement."}, "notes": ["By symmetry, the optical modes are 21Ag + 21Bg, seen in Raman spectra alone; and 20Au + 19Bu, seen in infrared spectra alone.", "Only a few kinds of bond are examined in naming a mode's motion, so it may also stretch others.", "The lines are at their harmonic, transverse frequencies. Stability away from Γ wasn't calculated. Intensities are areas, averaged over directions and for a mole of the formula as it's written. A relative one has the largest as 100, and is null where symmetry forbids the line. Brackets give the direction of the field that is absorbed. Only the main shares of the kinetic energy are given.", "The values leave out spin–orbit coupling.", "The remaining notes are on the crystal's structure and ground state.", "The gap in r²SCAN+rVV10 is typically 20 to 30% too narrow, by our tests."], "caution": "Some of these results are doubtful; see the notes after them.", "structure": {"cell": {"a": 8.543, "b": 8.488, "c": 11.998, "beta": 112.59}, "sites": [["Ba", "4e", 0.0434, 0.2018, 0.3519], ["Ba", "4e", 0.4289, 0.1264, 0.1653], ["Sn", "4e", 0.2991, 0.6871, 0.9901], ["S", "4e", 0.0885, 0.6142, 0.4422], ["S", "4e", 0.2425, 0.0167, 0.6089], ["S", "4e", 0.2711, 0.5979, 0.7944], ["S", "4e", 0.4291, 0.1931, 0.9026]], "relaxed_in": "r²SCAN+rVV10", "starting_structure": "a calculated one from the Materials Project"}, "values": {"infrared_active_lines": 39, "strongest_line_cm-1": 186, "its_intensity_km_per_mol": 220, "total_intensity_km_per_mol": 2148, "highest_polar_longitudinal_frequency_cm-1": 384, "lines": [{"frequency_cm-1": 32, "symmetry": "Ag", "relative_intensity": null, "raman_active": true, "kinetic_energy": "Ba 78%"}, {"frequency_cm-1": 37, "symmetry": "Bg", "relative_intensity": null, "raman_active": true, "kinetic_energy": "Ba 79%"}, {"frequency_cm-1": 40, "symmetry": "Au (∥ b)", "relative_intensity": 0, "raman_active": false, "kinetic_energy": "Ba 50%, Sn 26%, S 24%"}, {"frequency_cm-1": 50, "symmetry": "Ag", "relative_intensity": null, "raman_active": true, "kinetic_energy": "Ba 61%, Sn 22%, S 17%"}, {"frequency_cm-1": 54, "symmetry": "Au (∥ b)", "relative_intensity": 7, "raman_active": false, "kinetic_energy": "Ba 74%"}, {"frequency_cm-1": 57, "symmetry": "Bu (⊥ b)", "relative_intensity": 7, "raman_active": false, "kinetic_energy": "Ba 64%, Sn 19%, S 17%"}, {"frequency_cm-1": 58, "symmetry": "Bg", "relative_intensity": null, "raman_active": true, "kinetic_energy": "Ba 52%, Sn 29%, S 19%"}, {"frequency_cm-1": 60, "symmetry": "Ag", "relative_intensity": null, "raman_active": true, "kinetic_energy": "Ba 78%"}, {"frequency_cm-1": 61, "symmetry": "Bu (⊥ b)", "relative_intensity": 12, "raman_active": false, "kinetic_energy": "Ba 61%, S 27%"}, {"frequency_cm-1": 62, "symmetry": "Ag", "relative_intensity": null, "raman_active": true, "kinetic_energy": "Ba 80%"}, {"frequency_cm-1": 62, "symmetry": "Bg", "relative_intensity": null, "raman_active": true, "kinetic_energy": "Ba 67%, Sn 19%"}, {"frequency_cm-1": 64, "symmetry": "Au (∥ b)", "relative_intensity": 1, "raman_active": false, "kinetic_energy": "Ba 91%"}, {"frequency_cm-1": 70, "symmetry": "Au (∥ b)", "relative_intensity": 10, "raman_active": false, "kinetic_energy": "Ba 76%, S 18%"}, {"frequency_cm-1": 71, "symmetry": "Bg", "relative_intensity": null, "raman_active": true, "kinetic_energy": "Ba 79%"}, {"frequency_cm-1": 72, "symmetry": "Bu (⊥ b)", "relative_intensity": 9, "raman_active": false, "kinetic_energy": "Ba 68%, Sn 20%"}, {"frequency_cm-1": 73, "symmetry": "Ag", "relative_intensity": null, "raman_active": true, "kinetic_energy": "Ba 82%"}, {"frequency_cm-1": 78, "symmetry": "Bu (⊥ b)", "relative_intensity": 7, "raman_active": false, "kinetic_energy": "Ba 62%, Sn 23%"}, {"frequency_cm-1": 78, "symmetry": "Bg", "relative_intensity": null, "raman_active": true, "kinetic_energy": "Ba 49%, Sn 35%, S 16%"}, {"frequency_cm-1": 83, "symmetry": "Ag", "relative_intensity": null, "raman_active": true, "kinetic_energy": "S 39%, Ba 33%, Sn 28%"}, {"frequency_cm-1": 85, "symmetry": "Bu (⊥ b)", "relative_intensity": 7, "raman_active": false, "kinetic_energy": "Ba 56%, Sn 30%"}, {"frequency_cm-1": 85, "symmetry": "Au (∥ b)", "relative_intensity": 0, "raman_active": false, "kinetic_energy": "Ba 64%, Sn 23%"}, {"frequency_cm-1": 85, "symmetry": "Bg", "relative_intensity": null, "raman_active": true, "kinetic_energy": "Ba 48%, S 43%"}, {"frequency_cm-1": 88, "symmetry": "Ag", "relative_intensity": null, "raman_active": true, "kinetic_energy": "Ba 59%, S 27%"}, {"frequency_cm-1": 90, "symmetry": "Au (∥ b)", "relative_intensity": 0, "raman_active": false, "kinetic_energy": "Ba 40%, Sn 36%, S 24%"}, {"frequency_cm-1": 90, "symmetry": "Bg", "relative_intensity": null, "raman_active": true, "kinetic_energy": "Sn 35%, Ba 34%, S 31%"}, {"frequency_cm-1": 93, "symmetry": "Au (∥ b)", "relative_intensity": 29, "raman_active": false, "kinetic_energy": "Ba 51%, Sn 25%, S 24%"}, {"frequency_cm-1": 98, "symmetry": "Ag", "relative_intensity": null, "raman_active": true, "kinetic_energy": "Ba 49%, S 38%"}, {"frequency_cm-1": 101, "symmetry": "Ag", "relative_intensity": null, "raman_active": true, "kinetic_energy": "Sn 54%, Ba 25%, S 21%"}, {"frequency_cm-1": 102, "symmetry": "Bg", "relative_intensity": null, "raman_active": true, "kinetic_energy": "Ba 59%, Sn 23%, S 19%"}, {"frequency_cm-1": 102, "symmetry": "Bu (⊥ b)", "relative_intensity": 6, "raman_active": false, "kinetic_energy": "S 91%", "motion": "turns SnS₄ groups"}, {"frequency_cm-1": 104, "symmetry": "Au (∥ b)", "relative_intensity": 0, "raman_active": false, "kinetic_energy": "Ba 52%, S 39%"}, {"frequency_cm-1": 107, "symmetry": "Bu (⊥ b)", "relative_intensity": 27, "raman_active": false, "kinetic_energy": "Ba 75%, S 19%"}, {"frequency_cm-1": 112, "symmetry": "Ag", "relative_intensity": null, "raman_active": true, "kinetic_energy": "S 72%, Ba 15%"}, {"frequency_cm-1": 114, "symmetry": "Au (∥ b)", "relative_intensity": 4, "raman_active": false, "kinetic_energy": "S 62%, Sn 25%"}, {"frequency_cm-1": 114, "symmetry": "Bg", "relative_intensity": null, "raman_active": true, "kinetic_energy": "S 75%, Ba 17%"}, {"frequency_cm-1": 118, "symmetry": "Bu (⊥ b)", "relative_intensity": 57, "raman_active": false, "kinetic_energy": "Ba 53%, S 41%"}, {"frequency_cm-1": 129, "symmetry": "Au (∥ b)", "relative_intensity": 0, "raman_active": false, "kinetic_energy": "S 92%", "motion": "turns SnS₄ groups"}, {"frequency_cm-1": 130, "symmetry": "Bg", "relative_intensity": null, "raman_active": true, "kinetic_energy": "Ba 61%, S 23%, Sn 16%"}, {"frequency_cm-1": 130, "symmetry": "Ag", "relative_intensity": null, "raman_active": true, "kinetic_energy": "S 74%", "motion": "turns SnS₄ groups"}, {"frequency_cm-1": 135, "symmetry": "Bg", "relative_intensity": null, "raman_active": true, "kinetic_energy": "S 60%, Ba 27%"}, {"frequency_cm-1": 136, "symmetry": "Bu (⊥ b)", "relative_intensity": 2, "raman_active": false, "kinetic_energy": "S 67%, Ba 18%, Sn 15%"}, {"frequency_cm-1": 141, "symmetry": "Ag", "relative_intensity": null, "raman_active": true, "kinetic_energy": "S 70%, Sn 20%"}, {"frequency_cm-1": 142, "symmetry": "Bg", "relative_intensity": null, "raman_active": true, "kinetic_energy": "S 86%", "motion": "turns SnS₄ groups"}, {"frequency_cm-1": 147, "symmetry": "Bu (⊥ b)", "relative_intensity": 6, "raman_active": false, "kinetic_energy": "S 74%, Sn 16%", "motion": "turns SnS₄ groups"}, {"frequency_cm-1": 148, "symmetry": "Au (∥ b)", "relative_intensity": 2, "raman_active": false, "kinetic_energy": "S 84%", "motion": "turns SnS₄ groups"}, {"frequency_cm-1": 160, "symmetry": "Au (∥ b)", "relative_intensity": 30, "raman_active": false, "kinetic_energy": "S 76%, Sn 23%", "motion": "bends SnS₄ groups"}, {"frequency_cm-1": 163, "symmetry": "Bu (⊥ b)", "relative_intensity": 57, "raman_active": false, "kinetic_energy": "S 76%, Sn 22%", "motion": "bends SnS₄ groups"}, {"frequency_cm-1": 167, "symmetry": "Ag", "relative_intensity": null, "raman_active": true, "kinetic_energy": "S 98%", "motion": "bends SnS₄ groups"}, {"frequency_cm-1": 169, "symmetry": "Bg", "relative_intensity": null, "raman_active": true, "kinetic_energy": "S 93%"}, {"frequency_cm-1": 180, "symmetry": "Au (∥ b)", "relative_intensity": 93, "raman_active": false, "kinetic_energy": "S 88%", "motion": "bends SnS₄ groups"}, {"frequency_cm-1": 181, "symmetry": "Bu (⊥ b)", "relative_intensity": 45, "raman_active": false, "kinetic_energy": "S 90%", "motion": "bends SnS₄ groups"}, {"frequency_cm-1": 186, "symmetry": "Bu (⊥ b)", "relative_intensity": 100, "raman_active": false, "kinetic_energy": "S 86%", "motion": "bends SnS₄ groups"}, {"frequency_cm-1": 186, "symmetry": "Ag", "relative_intensity": null, "raman_active": true, "kinetic_energy": "S 89%", "motion": "bends SnS₄ groups"}, {"frequency_cm-1": 189, "symmetry": "Bg", "relative_intensity": null, "raman_active": true, "kinetic_energy": "S 91%", "motion": "bends SnS₄ groups"}, {"frequency_cm-1": 193, "symmetry": "Au (∥ b)", "relative_intensity": 0, "raman_active": false, "kinetic_energy": "S 95%", "motion": "bends SnS₄ groups"}, {"frequency_cm-1": 196, "symmetry": "Ag", "relative_intensity": null, "raman_active": true, "kinetic_energy": "S 91%", "motion": "bends SnS₄ groups"}, {"frequency_cm-1": 196, "symmetry": "Bu (⊥ b)", "relative_intensity": 28, "raman_active": false, "kinetic_energy": "S 93%", "motion": "bends SnS₄ groups"}, {"frequency_cm-1": 200, "symmetry": "Bg", "relative_intensity": null, "raman_active": true, "kinetic_energy": "S 91%", "motion": "bends SnS₄ groups"}, {"frequency_cm-1": 203, "symmetry": "Ag", "relative_intensity": null, "raman_active": true, "kinetic_energy": "S 91%", "motion": "bends SnS₄ groups"}, {"frequency_cm-1": 210, "symmetry": "Bg", "relative_intensity": null, "raman_active": true, "kinetic_energy": "S 92%", "motion": "bends SnS₄ groups"}, {"frequency_cm-1": 211, "symmetry": "Au (∥ b)", "relative_intensity": 0, "raman_active": false, "kinetic_energy": "S 95%", "motion": "bends SnS₄ groups"}, {"frequency_cm-1": 219, "symmetry": "Bu (⊥ b)", "relative_intensity": 21, "raman_active": false, "kinetic_energy": "S 94%", "motion": "bends SnS₄ groups"}, {"frequency_cm-1": 219, "symmetry": "Au (∥ b)", "relative_intensity": 3, "raman_active": false, "kinetic_energy": "S 93%", "motion": "bends SnS₄ groups"}, {"frequency_cm-1": 226, "symmetry": "Ag", "relative_intensity": null, "raman_active": true, "kinetic_energy": "S 93%", "motion": "bends SnS₄ groups"}, {"frequency_cm-1": 231, "symmetry": "Bg", "relative_intensity": null, "raman_active": true, "kinetic_energy": "S 92%", "motion": "bends SnS₄ groups"}, {"frequency_cm-1": 329, "symmetry": "Bg", "relative_intensity": null, "raman_active": true, "kinetic_energy": "S 89%", "motion": "stretches Sn–S"}, {"frequency_cm-1": 330, "symmetry": "Ag", "relative_intensity": null, "raman_active": true, "kinetic_energy": "S 75%, Sn 24%", "motion": "stretches Sn–S antisymmetrically"}, {"frequency_cm-1": 331, "symmetry": "Au (∥ b)", "relative_intensity": 62, "raman_active": false, "kinetic_energy": "S 77%, Sn 23%", "motion": "stretches Sn–S antisymmetrically"}, {"frequency_cm-1": 332, "symmetry": "Bu (⊥ b)", "relative_intensity": 54, "raman_active": false, "kinetic_energy": "S 90%", "motion": "stretches Sn–S"}, {"frequency_cm-1": 337, "symmetry": "Ag", "relative_intensity": null, "raman_active": true, "kinetic_energy": "S 93%", "motion": "stretches Sn–S"}, {"frequency_cm-1": 342, "symmetry": "Au (∥ b)", "relative_intensity": 13, "raman_active": false, "kinetic_energy": "S 95%", "motion": "stretches Sn–S"}, {"frequency_cm-1": 345, "symmetry": "Bg", "relative_intensity": null, "raman_active": true, "kinetic_energy": "S 76%, Sn 23%", "motion": "stretches Sn–S antisymmetrically"}, {"frequency_cm-1": 346, "symmetry": "Bu (⊥ b)", "relative_intensity": 70, "raman_active": false, "kinetic_energy": "S 78%, Sn 22%", "motion": "stretches Sn–S antisymmetrically"}, {"frequency_cm-1": 351, "symmetry": "Au (∥ b)", "relative_intensity": 65, "raman_active": false, "kinetic_energy": "S 78%, Sn 22%", "motion": "stretches Sn–S antisymmetrically"}, {"frequency_cm-1": 359, "symmetry": "Ag", "relative_intensity": null, "raman_active": true, "kinetic_energy": "S 84%, Sn 16%", "motion": "stretches Sn–S antisymmetrically"}, {"frequency_cm-1": 359, "symmetry": "Bu (⊥ b)", "relative_intensity": 63, "raman_active": false, "kinetic_energy": "S 81%, Sn 19%", "motion": "stretches Sn–S antisymmetrically"}, {"frequency_cm-1": 362, "symmetry": "Bu (⊥ b)", "relative_intensity": 77, "raman_active": false, "kinetic_energy": "S 86%", "motion": "stretches Sn–S"}, {"frequency_cm-1": 369, "symmetry": "Bg", "relative_intensity": null, "raman_active": true, "kinetic_energy": "S 86%", "motion": "stretches Sn–S"}, {"frequency_cm-1": 379, "symmetry": "Au (∥ b)", "relative_intensity": 0, "raman_active": false, "kinetic_energy": "S 81%, Sn 19%", "motion": "stretches Sn–S antisymmetrically"}, {"frequency_cm-1": 381, "symmetry": "Ag", "relative_intensity": null, "raman_active": true, "kinetic_energy": "S 85%, Sn 15%", "motion": "stretches Sn–S"}, {"frequency_cm-1": 382, "symmetry": "Bg", "relative_intensity": null, "raman_active": true, "kinetic_energy": "S 83%, Sn 17%", "motion": "stretches Sn–S antisymmetrically"}]}, "ground_state": {"method": "r²SCAN+rVV10", "program": "dft", "energy_above_hull_meV_per_atom": 0, "magnetic_order": "none"}, "notes_on_the_results": {"notes": ["The second strongest line, at 180 cm⁻¹, is 93% as strong as the strongest, so a small error could make them change places.", "The Born charges, as means over directions and each element's atoms, are 2.72 for Ba, 2.84 for Sn and −2.07 for S. A line's dipole needn't follow from the mean Born charges, since their principal values run from 2.21 to 3.26 for Ba and from −2.97 to −1.70 for S."]}, "run_times": {"this_property": ["r²SCAN+rVV10 finite-difference Γ-point phonons with their ground state (28 atoms, 24 k-points): 6.7 min on 16 vCPUs (AMD EPYC).", "r²SCAN DFPT permittivity and Born charges with their ground state (28 atoms, 24 k-points, further k-points of its own for the field's response): 51 s on 16 vCPUs (AMD EPYC).", "Together these used 2.0 vCPU-hours."]}}